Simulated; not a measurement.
{"formula": "MgCoNi", "space_group": "Imma", "property": "plasma frequency and Fermi velocity", "method": {"name": "r²SCAN", "program": "The DFT code and BoltzTraP2 26.3.1", "known_error": "In our tests on 28 metals, its plasma frequencies missed the measured ones by 13% in the median and were mostly too high, most of all in the magnets Fe and FeSn, at 1.7 and 2.6 times the measured."}, "notes": ["BoltzTraP2 interpolated the bands from 1166 irreducible k-points. The sums over the Fermi surface are at 300 K, without spin–orbit coupling. The plasma frequency is Drude's, unscreened. All electrons are taken to have one mean free path λ, which isn't calculated. Correlations that make electrons heavier are left out.", "These are the figures of the magnetic order that is given, and can change much with that order.", "The remaining notes are on the crystal's structure and ground state.", "r²SCAN puts the magnetic metals Cr, Fe and Co too low in energy beside many of their compounds, so one that has been made can seem unstable, most of all where that element is among its competing phases.", "r²SCAN can give a metal moments that are too large, or that the real one lacks, and can choose the wrong order."], "structure": {"cell": {"a": 4.65, "b": 4.962, "c": 6.856}, "sites": [["Mg", "4e", 0, 0.25, 0.6242], ["Co", "4c", 0.25, 0.25, 0.25], ["Ni", "4a", 0, 0, 0]], "relaxed_in": "r²SCAN", "starting_structure": "a calculated one from the Alexandria database"}, "values": {"plasma_frequency_eV": 5.71, "rms_fermi_velocity_1e5_m_per_s": 5.65, "resistivity_times_mean_free_path_1e-16_ohm_m2": 9.83, "lowest_plasma_frequency_eV": 5.12, "highest_plasma_frequency_eV": 6.12, "resistivity_times_mean_free_path_along_best_axis_1e-16_ohm_m2": 7.26, "resistivity_times_mean_free_path_along_worst_axis_1e-16_ohm_m2": 14.0, "spin_polarisation_of_current_percent": 51}, "ground_state": {"method": "r²SCAN", "program": "dft", "energy_above_hull_meV_per_atom": 31, "magnetic_order": "ferromagnetic"}, "notes_on_the_results": {"notes": ["The plasma frequency is 6.12 eV along a, 5.85 along c and 5.12 along b, with a root mean square of 5.71.", "The resistivity times λ is 7.26 × 10⁻¹⁶ Ω m² along a, 10.4 along c and 14.0 along b, with a harmonic mean of 9.83.", "The mean plasma frequency is 4.96 eV for the majority spin and 2.83 eV for the minority spin, which add in squares. In these sums the two spins have 0.16 and 0.36 states per eV and atom, with root-mean-square velocities of 8.85 and 3.36 × 10⁵ m/s. With one relaxation time, the current's spin polarisation is 51%, in favour of the majority spin."]}, "run_times": {"this_property": ["r²SCAN single point with band energies, 6 runs (6 atoms, 1,152 k-points, spin-polarised): from 11 s (bands at 171 k-points) to 33 s (bands at 320 k-points) on 16 vCPUs, summing to 1.9 min.", "BoltzTraP2, band interpolation and Boltzmann transport, 3 runs (6 atoms, 13 bands): from 30 s (428 irreducible k-points) to 39 s (1,166 irreducible k-points) on 4 vCPUs (Intel Xeon), summing to 1.7 min.", "Together these used 36 vCPU-minutes."]}}